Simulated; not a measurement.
{"formula": "Ti5In2Al", "space_group": "I4/mmm", "property": "a calculation that gave no result", "of": {"calculation": "magnetocrystalline anisotropy", "settings": {"functional": "r2SCAN", "self-consistent": false}}, "method": {"name": "magnetocrystalline anisotropy, for the crystal as relaxed in r²SCAN", "program": "dft"}, "notes": ["The remaining notes are on the crystal's structure and ground state.", "r²SCAN can give a metal moments that are too large, or that the real one lacks, and can choose the wrong order."], "caution": "The crystal's structure or ground state is in some doubt; see the notes after the results.", "structure": {"cell": {"a": 4.103, "c": 17.107}, "sites": [["Ti", "2a", 0, 0, 0], ["Ti", "8g", 0, 0.5, 0.1174], ["In", "4e", 0, 0, 0.2493], ["Al", "2b", 0, 0, 0.5]], "relaxed_in": "r²SCAN", "starting_structure": "a calculated one from the Alexandria database"}, "ground_state": {"method": "r²SCAN", "program": "dft", "energy_above_hull_meV_per_atom": 11, "magnetic_order": "antiferromagnetic", "kind_of_order_is_decided_in_this_method": false}, "notes_on_the_results": {"notes": ["The anisotropy is not settled, since the spins' response to spin–orbit coupling could not be solved.", "The remaining notes are on the crystal's structure and ground state.", "The magnetic order is undecided, since the lowest states are too close to rank with confidence."]}, "run_times": {"this_calculation": ["r²SCAN single point with force-theorem magnetic anisotropy, stopped by an error, 2 runs (16 atoms, 243 k-points, spin-polarised): 95 s to 2.3 min each on 16 vCPUs (AMD EPYC)."]}}